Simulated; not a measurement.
{"about": "The threshold displacement energy is the least kinetic energy that one atom of a crystal has to be given for a defect to be left behind. It decides which ions and electrons damage the crystal in plasma etching, ion implantation and electron microscopy, and it depends strongly on the direction of the kick.", "case": "N, bonded to 3 Si, in Si2N2O (sinoite structure), kicked in one direction (random direction 1, along [−0.17 1 −0.64], 54° from pointing at a bonded neighbour)", "series": ["Displacing N, bonded to 3 Si, in Si2N2O (sinoite structure), as the kick's direction (indexed in axes of about 8.9, 5.5 and 4.8 Å) changes", "Displacing an atom X, bonded to 3 A, in crystals A2X2Z of the sinoite structure, with the kick's direction fixed (random direction 1, along [−0.17 1 −0.64], 54° from pointing at a bonded neighbour), as the crystal changes"], "method": "Born–Oppenheimer molecular dynamics in r²SCAN, in VASP (plane waves to 400 eV, the PAW files Si_GW, N_GW_new, O_GW_new, the Γ point alone, no spin, and Gaussian smearing of 0.1 eV), in a cell of 200 atoms at the lattice constants of r²SCAN. One atom of the relaxed crystal is given the kick, and our own velocity Verlet integrator moves the atoms on VASP's forces. Friction on the half of the atoms that lie farthest from the kick stands in for the rest of the crystal. A trajectory ends once every atom is back on a site of its own element, though not necessarily its first one, or once the damage has stopped changing. What is left is then relaxed, and counts as damage if an atom is still out of place and the cell lies over 0.5 eV above the perfect one. The kick is raised in strides of 20%, or more while no atom gets far, and the first stride that leaves damage is halved. Where an atom first went over 1.8 bonds and came back, at under two thirds of the threshold, the kicks 9.5% on either side are tried too.", "limits": "The nuclei are classical and start at rest, with no thermal or zero-point motion, which would blur the threshold. The electrons stay in their lowest state without spin, so excited states and doping play no part. The cell as a whole is neutral, though a vacancy and an interstitial in it can take opposite charges. Damage counts as lasting if it's still there at the end, however small the barrier to its healing, so much of it may not survive at room temperature. A stronger kick doesn't always leave more damage, and a narrow window of damage can be missed between the kicks that were tried, or below them.", "tests_of_the_method": "The cell's size, the friction and the rules for ending a trajectory were tested without DFT, on 180 thresholds in eight classical models of Si, diamond, SiC, GaN, CdTe, quartz and MgO, against longer runs in cells of about 4,000 atoms with no friction, and with the damage relaxed in both. Of the thresholds for any damage, 60% were the same and 86% within 20%, but 8% differed by over a factor of 1.5, and those for a vacancy and an interstitial did about as well. In the same models a search in steps of 9.5% found a lower window of damage in a tenth of the cases, a median 30% lower. The PAW files' errors at short range are from two free atoms' energy in r²SCAN, in VASP at 400 eV, less that with all electrons, in PySCF. Of 24 relaxed vacancy–interstitial pairs that were drawn at random (in Al2O3, AlN, GaAs, Ge, MgO, Si3N4, SiC, SiGe, SiO2), and run for 0.5 ps at about 250 K, 24 lasted. ", "lab_check": "In oxides this method missed its check against measurements. It sets r²SCAN's least threshold for a vacancy and an interstitial, over 10 to 16 directions, against one study's least threshold for each atom, as measured by irradiation with electrons: Al in Al2O3, 16.4 against 18 eV (−9%, Radiation Effects 74, 181 (1983)); O in Al2O3, 21.6 against 76 eV (−72%, Radiation Effects 74, 181 (1983)); O in MgO, 19.7 against 49 eV (−60%, J. Chem. Phys. 90, 807 (1989)). Other measurements for O in Al2O3 run from 40 to 90 eV. The median error is 60%, against a pass mark of 25%. Of the 3 pairs whose measured values differ by a factor of 1.5 or more, 3 are in the right order, against a mark of 80%, and the error in their log ratios is 81% of those ratios' size, against a mark of 50%. That is 3 of the 6 atoms that were planned, and the rest were left out for their cost and their little use in chips. Our damage may be among any element and has to last only a picosecond or less, whereas a measurement is put down to one element, and sees only defects that last far longer. The cause of the miss isn't known. These lowest pairs were each run for 0.5 ps at about 280 K and at 890 K. That of O in Al2O3 healed in one of its two runs, but the next lowest, at 23.7 eV, lasted, as did the other two.", "crystal_in_r²SCAN": {"name": "Si2N2O (sinoite structure)", "axes_in_which_directions_are_indexed_Å": {"a": [8.882, 0.0, 0.0], "b": [0.0, 5.493, 0.0], "c": [0.0, 0.0, 4.853]}, "volume_per_atom_Å³": 11.84, "masses_Da": {"Si": 28.08, "N": 14.01, "O": 16.0}, "shortest_distance_between_the_supercell's_images_Å": 14.3, "the_struck_atom's_bonds_Å": {"Si": [1.72, 1.72, 1.73]}, "the_struck_atom's_Bader_charge": -2.3, "mean_Bader_charges": {"Si": 3.12, "N": -2.3, "O": -1.63}}, "direction": {"name": "random direction 1, along [−0.17 1 −0.64], 54° from pointing at a bonded neighbour", "unit_vector": [-0.233, 0.846, -0.48], "atoms_near_its_line": [{"element": "Si", "ahead_Å": 0.77, "aside_Å": 1.54}, {"element": "Si", "ahead_Å": 1.0, "aside_Å": 1.41}, {"element": "N", "ahead_Å": 2.32, "aside_Å": 1.54}, {"element": "Si", "ahead_Å": 2.78, "aside_Å": 1.64}, {"element": "N", "ahead_Å": 4.51, "aside_Å": 1.68}]}, "threshold_displacement_energy_in_r²SCAN": {"for_any_lasting_damage": {"eV": 16.4, "between_eV": [15.7, 17.2]}, "for_a_vacancy_and_an_interstitial": {"eV": 16.4, "between_eV": [15.7, 17.2]}, "about": "Each is the middle of the two kicks that it lies between. The second needs an empty site: one that is left over when as many sites as possible are each given an atom of their own, within 0.8 of their shortest bond, or 0.65 for an atom of another element that has a nearer site. In this open network, an atom with up to four neighbours also fills its first site while it keeps half of them, and has no bond to its own element. And a left-over site with up to four neighbours counts as empty only if the changes in all the atoms' coordination numbers, taken without sign and with 2 more for each bond between anions, add up to more than its own number of neighbours. Otherwise the network is taken to have only switched bonds. The second is usually sought up to three times the first, or 153 eV. The first also counts switched bonds and swapped atoms, if they cost over 0.5 eV. Either counts damage among any of the crystal's elements, and not only the struck one."}, "kicks_tried_in_r²SCAN": [{"kick_eV": 11.9, "outcome": "no damage: the crystal healed", "farthest_move_of_the_struck_atom_Å": 1.32, "most_kinetic_energy_of_another_atom_eV": 1.0, "fs": 57, "steps": 34, "drift_in_energy_as_percent_of_the_kick": 0.4}, {"kick_eV": 14.3, "outcome": "no damage: the crystal healed", "farthest_move_of_the_struck_atom_Å": 1.61, "most_kinetic_energy_of_another_atom_eV": 1.2, "fs": 63, "steps": 37, "drift_in_energy_as_percent_of_the_kick": 1.1}, {"kick_eV": 15.7, "outcome": "no damage: the crystal healed", "farthest_move_of_the_struck_atom_Å": 2.12, "most_kinetic_energy_of_another_atom_eV": 1.6, "fs": 114, "steps": 59, "drift_in_energy_as_percent_of_the_kick": -0.1}, {"kick_eV": 17.2, "outcome": "damage (empty sites: 1 N; atoms between sites or sharing one: 1 N and 1 Si)", "farthest_move_of_the_struck_atom_Å": 2.82, "most_kinetic_energy_of_another_atom_eV": 1.1, "stored_energy_eV": 7.34, "fs": 220, "steps": 81, "drift_in_energy_as_percent_of_the_kick": 2.6}], "course_of_the_weakest_damaging_kick_in_r²SCAN": {"kick_eV": 17.2, "columns": ["fs", "the struck atom's distance from its site, Å", "its kinetic energy, eV", "the cell's potential energy, eV"], "rows": [[2.92, 0.44, 14.44, 2.76], [3.66, 0.54, 13.3, 3.86], [5.18, 0.73, 11.01, 5.97], [7.68, 1.02, 8.05, 8.29], [11.63, 1.38, 4.76, 10.61], [18.15, 1.79, 2.21, 12.61], [27.66, 2.22, 1.59, 11.94], [39.22, 2.59, 0.76, 13.57], [58.4, 2.82, 0.25, 14.31], [86.47, 2.26, 0.4, 13.67], [132.08, 2.3, 0.03, 12.81], [195.24, 1.99, 0.14, 12.04]], "highest_potential_energy": {"eV": 14.93, "as_percent_of_the_kick": 87, "fs": 51.4, "the_struck_atom's_distance_from_its_site_Å": 2.81}, "most_kinetic_energy_of_another_atom": {"element": "Si", "eV": 1.06, "fs": 25.6}, "closest_approaches_Å": {"N–N": 1.41, "N–O": 2.2, "N–Si": 1.46, "O–O": 2.75, "O–Si": 1.54, "Si–Si": 2.46}, "error_of_the_PAW_files_for_two_free_atoms_that_close_as_percent_of_the_kick": {"N–N": 0.2, "N–Si": 0.2, "O–Si": 0.3}}, "what_it_leaves_in_r²SCAN": {"kick_eV": 17.2, "the_struck_atom_ends": "sharing a site of Si with an atom of Si, 1.4 Å from its start", "empty_sites": [{"element": "N", "from_the_struck_atom's_site_Å": 0.0}], "atoms_out_of_place": 2, "those_atoms": [{"atom": "the struck N (number 4)", "moved_Å": 1.39, "nearest_site": "Si", "from_that_site_Å": 1.23, "from_the_nearest_empty_site_or_its_periodic_image_Å": 1.39, "shares_that_site_with_number": 0, "neighbours_Å": [["N", 1.48], ["Si", 1.66], ["Si", 1.79]]}, {"atom": "another Si (number 0)", "moved_Å": 0.75, "nearest_site": "Si", "from_that_site_Å": 0.75, "from_the_nearest_empty_site_or_its_periodic_image_Å": 1.48, "shares_that_site_with_number": 4, "neighbours_Å": [["O", 1.65], ["N", 1.66], ["N", 1.73], ["Si", 2.37]]}], "atoms_that_took_a_like_atom's_site": 0, "stored_energy_eV": 7.34, "stored_as_percent_of_the_kick": 43}, "energies_by_method": {"about": "Single points in VASP, without spin, on the r²SCAN structures from the kick of 17.2 eV, each less the perfect cell's energy in the same method. They show how far the methods agree on the energies behind the threshold, and aren't thresholds themselves.", "potential_energy_of_its_highest_frame": {"r²SCAN": {"eV": 14.93}, "PBEsol": {"eV": 13.64, "percent_over_r²SCAN": -8.6}, "RPBE": {"eV": 13.42, "percent_over_r²SCAN": -10.1}, "HSE06": {"eV": 15.2, "percent_over_r²SCAN": 1.8}, "with_other_settings": {"r²SCAN on four k-points": {"eV": 14.94, "percent_over_r²SCAN": 0.0}, "r²SCAN at 900 eV, with the PAW files Si_GW, N_h_GW, O_h_GW": {"eV": 14.97, "percent_over_r²SCAN": 0.3}}, "the_methods_agree_on_its_sign": true}, "energy_stored_in_the_relaxed_damage": {"r²SCAN": {"eV": 7.34}, "PBEsol": {"eV": 6.69, "percent_over_r²SCAN": -8.8}, "RPBE": {"eV": 6.64, "percent_over_r²SCAN": -9.5}, "HSE06": {"eV": 7.26, "percent_over_r²SCAN": -1.0}, "with_other_settings": {"r²SCAN on four k-points": {"eV": 7.34, "percent_over_r²SCAN": 0.0}, "r²SCAN at 900 eV, with the PAW files Si_GW, N_h_GW, O_h_GW": {"eV": 7.36, "percent_over_r²SCAN": 0.4}}, "the_methods_agree_on_its_sign": true}, "spin": "In r²SCAN, a start from parallel moments on the atoms around the damage finds no lower state with spin."}, "projectiles_from_r²SCAN's_threshold_for_any_damage": {"about": "The least energy with which each could hand a free atom of this element 16.4 eV, in one head-on collision. These aren't a real ion's thresholds: it loses energy on its way in and pushes on several atoms at once, but in a compound can hand on more by way of another element's atom.", "ions_eV": {"H": 65.5, "He": 23.7, "B": 16.7, "F": 16.8, "Ar": 21.3, "As": 30.9, "Xe": 47.1}, "electron_keV": 95.7}, "doubts": ["Some of these results are doubtful; see the notes after them."], "structures": {"about": "Lengths are in Å, positions are Cartesian, and atoms are counted from 0.", "primitive_cell": {"symbols": ["Si", "Si", "Si", "Si", "N", "N", "N", "N", "O", "O"], "cell": [[4.4412, -2.7465, 0.0], [4.4412, 2.7465, 0.0], [0.0, 0.0, 4.8528]], "positions": [[1.5688, -0.8306, 0.0012], [7.3137, 0.8306, 2.4276], [7.3137, -0.8306, 0.0012], [1.5688, 0.8306, 2.4276], [1.9322, -0.6825, 1.6759], [6.9502, 0.6825, 4.1023], [6.9502, -0.6825, 1.6759], [1.9322, 0.6825, 4.1023], [4.4412, 1.5741, 4.5989], [4.4412, -1.5741, 2.1725]]}, "struck_atom_of_the_primitive_cell": 4, "supercell_in_primitive_vectors": [[2, 0, 2], [-2, -1, 1], [2, -2, -2]], "struck_atom_of_the_supercell": {"number": 4, "starts_at": [-6.95, -0.683, 6.529]}, "supercell_after_the_kick_of_17.2_eV": {"symbols": ["Si", "Si", "Si", "Si", "N", "N", "N", "N", "O", "O", "Si", "Si", "Si", "Si", "N", "N", "N", "N", "O", "O", "Si", "Si", "Si", "Si", "N", "N", "N", "N", "O", "O", "Si", "Si", "Si", "Si", "N", "N", "N", "N", "O", "O", "Si", "Si", "Si", "Si", "N", "N", "N", "N", "O", "O", "Si", "Si", "Si", "Si", "N", "N", "N", "N", "O", "O", "Si", "Si", "Si", "Si", "N", "N", "N", "N", "O", "O", "Si", "Si", "Si", "Si", "N", "N", "N", "N", "O", "O", "Si", "Si", "Si", "Si", "N", "N", "N", "N", "O", "O", "Si", "Si", "Si", "Si", "N", "N", "N", "N", "O", "O", "Si", "Si", "Si", "Si", "N", "N", "N", "N", "O", "O", "Si", "Si", "Si", "Si", "N", "N", "N", "N", "O", "O", "Si", "Si", "Si", "Si", "N", "N", "N", "N", "O", "O", "Si", "Si", "Si", "Si", "N", "N", "N", "N", "O", "O", "Si", "Si", "Si", "Si", "N", "N", "N", "N", "O", "O", "Si", "Si", "Si", "Si", "N", "N", "N", "N", "O", "O", "Si", "Si", "Si", "Si", "N", "N", "N", "N", "O", "O", "Si", "Si", "Si", "Si", "N", "N", "N", "N", "O", "O", "Si", "Si", "Si", "Si", "N", "N", "N", "N", "O", "O", "Si", "Si", "Si", "Si", "N", "N", "N", "N", "O", "O"], "cell": [[8.8825, -5.4931, 9.7056], [-13.3237, 2.7465, 4.8528], [0.0, -10.9861, -9.7056]], "positions": [[-7.39, -1.41, 5.32], [-1.6, 0.82, 7.27], [-1.59, -0.84, 4.86], [-7.32, 1.06, 7.01], [-7.06, 0.2, 5.46], [-1.94, 0.68, 8.95], [-2.01, -0.68, 6.53], [-6.87, 0.64, 8.68], [-4.43, 1.59, 9.38], [-4.53, -1.61, 6.98], [-7.33, -6.3, -0.01], [-1.54, -4.67, 2.42], [-1.56, -6.34, 0.01], [-7.31, -4.7, 2.43], [-6.95, -6.19, 1.66], [-1.84, -4.82, 4.11], [-1.93, -6.18, 1.68], [-6.93, -4.93, 4.09], [-4.36, -4.05, 4.49], [-4.45, -7.09, 2.17], [-2.87, -3.6, 0.0], [2.86, -1.87, 2.45], [2.88, -3.63, 0.05], [-2.87, -1.93, 2.43], [-2.5, -3.44, 1.68], [2.49, -2.03, 4.12], [2.53, -3.4, 1.72], [-2.49, -2.09, 4.1], [-0.01, -1.16, 4.65], [0.02, -4.31, 2.15], [-2.83, -3.61, 4.84], [2.88, -1.9, 7.31], [2.86, -3.54, 4.88], [-2.95, -1.92, 7.27], [-2.53, -3.44, 6.53], [2.51, -2.03, 8.99], [2.51, -3.41, 6.56], [-2.56, -2.06, 8.95], [-0.02, -1.2, 9.45], [-0.01, -4.28, 7.07], [-2.9, -3.58, 9.71], [2.92, -1.82, 12.12], [2.85, -3.54, 9.77], [-2.87, -1.92, 12.14], [-2.52, -3.44, 11.39], [2.68, -1.81, 13.81], [2.49, -3.38, 11.46], [-2.47, -2.08, 13.81], [0.05, -1.18, 14.31], [0.0, -4.34, 11.88], [1.59, -0.84, 0.0], [7.37, 1.02, 2.45], [7.43, -0.56, 0.0], [1.57, 0.85, 2.43], [1.9, -0.67, 1.68], [6.96, 0.74, 4.09], [7.03, -0.42, 1.65], [1.92, 0.7, 4.11], [4.43, 1.59, 4.59], [4.41, -1.42, 2.22], [-2.83, -9.06, -4.87], [2.87, -7.4, -2.42], [2.86, -9.06, -4.85], [-2.84, -7.39, -2.42], [-2.52, -8.91, -3.18], [2.52, -7.53, -0.74], [2.48, -8.91, -3.17], [-2.48, -7.57, -0.75], [0.01, -6.7, -0.23], [-0.03, -9.85, -2.72], [-2.87, -9.07, -0.01], [2.92, -7.37, 2.43], [2.85, -9.06, 0.0], [-2.88, -7.42, 2.43], [-2.53, -8.93, 1.67], [2.59, -7.48, 4.12], [2.52, -8.88, 1.68], [-2.49, -7.56, 4.1], [0.04, -6.71, 4.62], [-0.01, -9.79, 2.12], [-2.85, -9.08, 4.84], [2.88, -7.35, 7.34], [2.87, -9.01, 4.88], [-2.87, -7.4, 7.28], [-2.53, -8.92, 6.52], [2.52, -7.51, 9.02], [2.51, -8.84, 6.56], [-2.49, -7.55, 8.95], [0.01, -6.64, 9.53], [-0.01, -9.73, 7.05], [1.59, -6.31, -4.85], [7.3, -4.68, -2.33], [7.31, -6.29, -4.81], [1.55, -4.65, -2.41], [1.93, -6.16, -3.17], [6.95, -4.97, -0.66], [6.94, -6.17, -3.14], [1.87, -4.79, -0.73], [4.39, -4.26, -0.09], [4.44, -7.09, -2.68], [1.57, -6.31, 0.02], [7.24, -4.87, 2.31], [7.41, -6.52, -0.02], [1.58, -4.64, 2.45], [1.97, -6.14, 1.69], [6.86, -4.91, 4.0], [7.14, -6.48, 1.68], [1.92, -4.78, 4.13], [4.43, -3.84, 4.55], [4.5, -7.05, 2.13], [1.6, -6.29, 4.89], [7.3, -4.68, 7.22], [7.28, -6.38, 4.81], [1.56, -4.63, 7.33], [1.94, -6.13, 6.57], [6.91, -4.85, 8.89], [6.94, -6.21, 6.49], [1.92, -4.78, 9.02], [4.42, -3.89, 9.49], [4.45, -7.02, 7.07], [1.58, -6.28, 9.81], [7.32, -4.68, 12.12], [7.32, -6.34, 9.67], [1.56, -4.62, 12.26], [1.94, -6.15, 11.51], [6.95, -4.83, 13.79], [6.96, -6.2, 11.36], [1.87, -4.44, 13.96], [4.48, -3.86, 14.26], [4.43, -7.09, 11.96], [6.02, -3.57, 4.7], [11.75, -1.92, 7.27], [11.73, -3.59, 4.84], [6.03, -1.95, 7.21], [6.41, -3.43, 6.39], [11.43, -2.07, 8.95], [11.38, -3.44, 6.52], [6.42, -2.13, 8.88], [8.92, -1.2, 9.38], [8.88, -4.34, 7.04], [1.56, -11.79, -4.83], [7.3, -10.2, -2.49], [7.31, -11.83, -4.99], [1.54, -10.14, -2.42], [1.95, -11.65, -3.15], [6.92, -10.39, -0.81], [6.93, -11.7, -3.29], [1.86, -10.26, -0.74], [4.4, -9.47, -0.31], [4.45, -12.58, -2.67], [1.54, -11.78, 0.01], [7.33, -10.23, 2.41], [7.35, -11.88, -0.05], [1.56, -10.09, 2.43], [1.94, -11.6, 1.68], [6.94, -10.35, 4.08], [7.03, -11.74, 1.63], [1.85, -10.17, 4.12], [4.41, -9.47, 4.61], [4.49, -12.55, 2.08], [1.59, -11.69, 4.86], [7.32, -10.16, 7.28], [7.35, -11.84, 4.84], [1.55, -10.05, 7.31], [1.95, -11.53, 6.53], [6.95, -10.33, 8.95], [7.02, -11.69, 6.52], [1.92, -10.25, 8.98], [4.44, -9.4, 9.48], [4.51, -12.39, 7.07], [5.97, -9.19, -0.04], [11.75, -7.4, 2.44], [11.8, -9.09, 0.0], [6.03, -7.56, 2.4], [6.29, -9.08, 1.65], [11.38, -7.56, 4.11], [11.41, -8.92, 1.68], [6.36, -7.65, 4.09], [8.86, -6.68, 4.58], [8.88, -9.79, 2.18], [5.99, -9.14, 4.85], [11.76, -7.42, 7.3], [11.76, -9.06, 4.87], [6.01, -7.43, 7.27], [6.34, -8.96, 6.53], [11.46, -7.58, 8.99], [11.38, -8.92, 6.54], [6.4, -7.59, 8.94], [8.9, -6.66, 9.41], [8.87, -9.77, 7.02], [6.01, -14.59, -0.03], [11.75, -12.89, 2.43], [11.8, -14.57, 0.0], [6.05, -12.93, 2.39], [6.39, -14.45, 1.64], [11.4, -13.04, 4.11], [11.42, -14.41, 1.68], [6.42, -13.07, 4.07], [8.91, -12.16, 4.56], [8.88, -15.28, 2.17]]}}, "notes_on_the_results": {"doubts": ["At 17.2 eV an atom ends 0.81 bonds from its own site, close to where that site would count as empty or not, so the threshold for a vacancy may rest on our choice of that limit."]}, "run_times": ["r²SCAN relaxation of the crystal's own cell in VASP (10 atoms): 422 s on 16 vCPUs (Intel Xeon).", "r²SCAN relaxation in VASP (200 atoms): 617 s on 32 vCPUs (Intel Xeon).", "a leg of a r²SCAN trajectory in VASP, 6 runs (200 atoms): 479 to 3,690 s each on 32 vCPUs (AMD EPYC, Intel Xeon).", "r²SCAN relaxation after a trajectory, in VASP (200 atoms): 1,326 s on 32 vCPUs (Intel Xeon).", "single points in VASP (r²SCAN, PBEsol, RPBE), 3 runs (200 atoms): 326 to 383 s each on 32 vCPUs (AMD EPYC).", "single point in VASP (r²SCAN), 7 runs (200 atoms): 298 to 1,351 s each on 32 vCPUs (AMD EPYC, Intel Xeon).", "single points in VASP (r²SCAN, HSE06), 3 runs (200 atoms): 1,536 to 1,885 s each on 32 vCPUs (AMD EPYC, Intel Xeon).", "r²SCAN single point in VASP, with Bader's charges by critic2 (200 atoms): 233 s on 32 vCPUs (AMD EPYC)."]}